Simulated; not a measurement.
{"formula": "Ta4Ni2N", "space_group": "Fd-3m", "property": "Bader charges", "method": {"name": "r²SCAN, with Bader's analysis of the density", "program": "our DFT code", "known_error": "In our tests on over 100 crystals, our DFT code's and VASP's mean charges of an element differed by 0.01 e in the median, and by about 0.3 e at most, in perchlorates, where our DFT code's match a calculation with all the electrons."}, "notes": ["Sites are numbered by element in the order of the structure's list, and are given only where an element's atoms differ by 0.05 e or more.", "A Bader charge is not an oxidation state: in a salt it's usually smaller, and in an alloy it also counts how the atoms share the space.", "Our own script averages the atoms' charges, and gives any maximum of the density on a bond between two like atoms of a non-metal or metalloid to those atoms.", "Electrons between the atoms, as in an electride, count as an atom's unless the density has a maximum there.", "The values leave out spin–orbit coupling."], "values": {"mean_charges_e": {"Ta": 0.93, "Ni": -0.91, "N": -1.9}, "charges_of_unlike_sites_e": {"Ta1": 0.79, "Ta2": 0.98}, "mean_basin_volumes_Å3": {"Ta": 14.8, "Ni": 13.6, "N": 9.8}}, "structure": {"origin_choice": 2, "cell": {"a": 11.537}, "sites": [["Ta", "16c", 0, 0, 0], ["Ta", "48f", 0.441, 0.125, 0.125], ["Ni", "32e", 0.205, 0.205, 0.205], ["N", "16d", 0.5, 0.5, 0.5]], "relaxed_in": "r²SCAN", "starting_structure": "a calculated one from the Materials Project"}, "ground_state": {"method": "r²SCAN", "program": "our DFT code", "energy_above_hull_meV_per_atom": 0, "magnetic_order": "none"}, "run_times": {"this_property": ["Our DFT code, r²SCAN single point with Bader charges (28 atoms, 6×6×6 k-mesh): 2.2 min on 4 vCPUs (AMD EPYC)."]}}